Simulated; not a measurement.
{"fragment": "Me-amd", "formula": "C4H9N2", "abbreviations": {"Me-amd": "N,N'-dimethylacetamidinate, C4H9N2"}, "face": "δ-Ni₂Si(100)", "about": "Part of a network of reactions for the thermal atomic layer deposition of Ni2Si on itself. The slab was cut from the crystal at rev-vdW-DF2's lattice (a = 5.016, b = 3.715, c = 7.040 Å), and is 6.9 Å thick, with its lowest 44% of atoms held and Ni outermost. In rev-vdW-DF2 it had the lowest surface energy, by only 1 to 3%, of 57 endings of 9 low-index faces that aren't polar, each in its smallest cell, at chemical potentials midway between those of the film's equilibria with its two neighbouring solids. In rev-vdW-DF2's tests of this slab with Cl, CO and an adatom, a finer k-mesh than the energies' moved an energy of adsorption by up to 0.007 eV (0.5%), a wider cell (where the site was the same) by 0.009 eV (0.7%), and more held layers by 0.07 eV (5.0%), where the percentages are of those energies' mean size. The film is taken to be this form of the crystal, though it may grow in another, or be amorphous.", "method": "Plane-wave PAW DFT. rev-vdW-DF2 made the structures and vibrations, from starts that learned potentials proposed, and r²SCAN+rVV10, optB88-vdW and RPBE are single points on those structures. optB88-vdW is close kin to rev-vdW-DF2, so their agreement shows little, and RPBE has no dispersion, so it binds large fragments too weakly. A star marks what is adsorbed. Each fragment is alone in its cell on a clean face, where a film that grows is crowded and rough. Energies are electronic, with no zero-point energy unless they say so. The slab is Ni48Si24, with its lowest 32 atoms held, in a cell of 1.05 nm² by 25 Å, with a dipole correction. Its k-mesh is 2×2 shifted for structures and 3×3 for energies, which are extrapolated from a Gaussian smearing of 0.2 eV. Each energy had a search for lower electronic states. rev-vdW-DF2's also tested for a magnet, and the other methods have spin only where it found one. Free molecules and solids were relaxed in rev-vdW-DF2 too, in cells and meshes of their own, and each method has one cutoff for them and the slab. Atoms count as bonded within 1.22 times the sum of their covalent radii plus 0.1 Å, and hollows of different stacking aren't told apart. Wavenumbers are with the slab held still, so by the reduced mass the stretch of a bond to one of its atoms is too low, by up to about half where that atom is much the lighter.", "search": "The learned potential PET-MAD relaxed 112 starts, which were made by docking it at random sites. It then tried 96 changes to the lowest. Another learned potential relaxed 144 more starts. DFT relaxed 5 of the proposed structures.", "known_errors": ["Against 9 binding energies of H, O and small molecules on Ru, Rh and Ir, derived from measurements, the mean absolute error was 0.33 eV (29% of the mean size) in rev-vdW-DF2, 0.49 (43%) in r²SCAN+rVV10, 0.33 (29%) in optB88-vdW and 0.29 (25%) in RPBE. In rev-vdW-DF2, all of them were too strong. RPBE's error is mostly that of NH₃ and two alkanes, which it binds too weakly or not at all. In rev-vdW-DF2, 7 differences between them of over 0.2 eV (0.61 on average) were 25% off, and 100% had the right sign. So rev-vdW-DF2 missed our pass mark (0.2 eV and 25%, with differences under 50% off and 85% right in sign). Trends between faces are barely tested. No measured case had a halogen, a precursor or a large ligand, or was on Mo or a compound.", "A random 75 early fragments were searched again, about three times as hard and from another seed. In rev-vdW-DF2 that found a state over 0.1 eV lower (3% of a mean formation energy) in 6 of them, by at most 0.8 eV. The larger ones among them had had about 50 to 65 starts on PET-MAD, where later ones have 112."], "formation_energy_eV": {"reaction": "4 CH4(g) + 2 NH3(g) → Me-amd* + 6.5 H2(g)", "rev-vdW-DF2": 2.91, "r²SCAN+rVV10": 3.3, "optB88-vdW": 2.79, "RPBE": 4.87, "range": "2.08 eV, 60% of their mean size (0.51 eV without RPBE)", "signs": "agree"}, "in_rev-vdW-DF2": {"bonded": "N to 1 Ni; N to 1 Si", "bonds_to_the_slab_Å": {"N5–Ni(s)": [1.89], "N11–Si(s)": [1.86]}, "own_bonds_Å": {"C1–N5": 1.46, "N5–C6": 1.31, "C6–C7": 1.51, "C6–N11": 1.36, "N11–C12": 1.46}, "bader_charge_e": -0.64, "bader_charges_e": {"C1": 0.34, "N5": -1.12, "C6": 1.03, "C7": 0.02, "N11": -1.37, "C12": 0.32}, "work_function_eV": {"clean": 4.95, "with_it": 3.74}, "d_band_centre_of_the_bonded_atoms_when_clean_eV": -1.33, "largest_move_of_a_slab_atom_Å": 0.32, "poses_and_their_eV_above_it_on_the_structures_mesh": [["N to 1 Ni; N to 1 Si", 0.0], ["N to 1 Ni and 1 Si; N to 1 Ni", 0.01], ["N to 1 Ni (×2)", 0.05]], "structure_Å": "C1 0.00 0.00 2.76; H2 -0.65 0.78 3.20; H3 0.50 -0.55 3.58; H4 0.77 0.51 2.17; N5 -0.74 -0.90 1.88; C6 -1.63 -1.74 2.36; C7 -1.94 -1.80 3.83; H8 -1.58 -0.92 4.36; H9 -3.03 -1.88 3.99; H10 -1.48 -2.69 4.30; N11 -2.28 -2.58 1.52; C12 -3.20 -3.56 2.10; H13 -4.15 -3.11 2.43; H14 -2.73 -4.10 2.95; H15 -3.44 -4.32 1.34; Ni(s) -0.47 -0.77 0.02; Si(s) -2.08 -2.45 -0.32"}, "run_times": ["a search for a fragment's poses with the learned potential PET-MAD (87 atoms): 764 s on 16 vCPUs (AMD EPYC).", "relaxations with a learned potential, and not DFT (87 atoms): 25 s on one shared H100.", "rev-vdW-DF2 relaxation of a slab, 6 runs (72 to 87 atoms): 23 to 474 s each on 16 vCPUs (AMD EPYC, Intel Xeon).", "rev-vdW-DF2 single point on a slab, with a search for lower electronic states, 4 runs (72 to 87 atoms): 17 to 375 s each on 16 vCPUs (AMD EPYC).", "r²SCAN+rVV10 single point on a slab, with a search for lower electronic states, 2 runs (72 to 87 atoms): 100 to 162 s each on 16 vCPUs (AMD EPYC).", "optB88-vdW single point on a slab, with a search for lower electronic states, 2 runs (72 to 87 atoms): 37 to 125 s each on 16 vCPUs (AMD EPYC, Intel Xeon).", "RPBE single point on a slab, with a search for lower electronic states, 2 runs (72 to 87 atoms): 30 to 200 s each on 16 vCPUs (AMD EPYC, Intel Xeon).", "rev-vdW-DF2 force constants of an adsorbate by finite differences in the DFT code, 3 runs (87 atoms): 367 to 651 s each on 16 vCPUs (AMD EPYC, Intel Xeon)."]}